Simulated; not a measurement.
{"formula": "Ta2Cu3Ge", "space_group": "P6_3/mmc", "property": "Bader charges", "method": {"name": "r²SCAN, with Bader's analysis of the density", "program": "our DFT code", "known_error": "In our tests on over 100 crystals, our DFT code's and VASP's mean charges of an element differed by 0.01 e in the median, and by about 0.3 e at most, in perchlorates, where our DFT code's match a calculation with all the electrons."}, "notes": ["A Bader charge is not an oxidation state: in a salt it's usually smaller, and in an alloy it also counts how the atoms share the space.", "Our own script averages the atoms' charges, and gives any maximum of the density on a bond between two like atoms of a non-metal or metalloid to those atoms.", "Electrons between the atoms, as in an electride, count as an atom's unless the density has a maximum there.", "The values leave out spin–orbit coupling."], "structure": {"cell": {"a": 4.911, "c": 7.909}, "sites": [["Ta", "4f", "1/3", "2/3", 0.0631], ["Cu", "6h", 0.8281, 0.6562, 0.25], ["Ge", "2a", 0, 0, 0]], "relaxed_in": "r²SCAN", "starting_structure": "a calculated one from the Alexandria database"}, "values": {"mean_charges_e": {"Ta": 0.82, "Cu": -0.37, "Ge": -0.53}, "mean_basin_volumes_Å3": {"Ta": 15.6, "Cu": 12.1, "Ge": 15.2}}, "ground_state": {"method": "r²SCAN", "program": "our DFT code", "energy_above_hull_meV_per_atom": 87, "magnetic_order": "none"}, "run_times": {"this_property": ["Our DFT code, r²SCAN single point with Bader charges (12 atoms, 700 k-points): 51 s on 4 vCPUs (Intel Xeon)."]}}